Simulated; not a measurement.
{"formula": "C34H20N2O8", "space_group": "P-1", "property": "band gap", "method": {"name": "HSE06, without phonons or spin–orbit coupling, but for the values that name the coupling", "program": "dft", "known_error": ""}, "notes": ["Coordinates of k are in the reciprocal axes of the conventional cell."], "values": {"band_gap_eV": 1.51, "gap_type": "indirect", "valence_top_at": "zone-boundary point k = (0.5, 0.5, 0)", "conduction_bottom_at": "zone-boundary point k = (0, 0.5, 0)", "least_direct_gap_eV": 1.57, "least_direct_gap_at": "zone-boundary point k = (0.5, 0.5, 0.5)", "band_gap_with_spin_orbit_eV": 1.51}, "structure": {"cell": {"a": 7.184, "b": 8.675, "c": 10.739, "alpha": 79.06, "beta": 76.64, "gamma": 77.04}, "sites": [["C", "2i", 0.0441, 0.4214, 0.2501], ["C", "2i", 0.0415, 0.468, 0.3764], ["C", "2i", 0.0112, 0.1414, 0.8081], ["C", "2i", 0.055, 0.9655, 0.37], ["C", "2i", 0.1095, 0.9315, 0.2399], ["C", "2i", 0.1209, 0.0751, 0.551], ["C", "2i", 0.1292, 0.5643, 0.5384], ["C", "2i", 0.1757, 0.0418, 0.4173], ["C", "2i", 0.1773, 0.5332, 0.4119], ["C", "2i", 0.1702, 0.7134, 0.8277], ["C", "2i", 0.1815, 0.1779, 0.731], ["C", "2i", 0.2373, 0.6356, 0.6078], ["C", "2i", 0.2361, 0.1445, 0.6036], ["C", "2i", 0.281, 0.9752, 0.1601], ["C", "2i", 0.3411, 0.0843, 0.3341], ["C", "2i", 0.3249, 0.6103, 0.8972], ["C", "2i", 0.3932, 0.0507, 0.2069], ["H", "2i", -0.0341, 0.1677, 0.9065], ["H", "2i", 0.0365, 0.7405, 0.8992], ["H", "2i", 0.217, 0.8264, 0.7834], ["H", "2i", 0.3205, 0.9488, 0.0617], ["H", "2i", 0.3099, 0.5576, 0.3461], ["H", "2i", 0.275, 0.233, 0.768], ["H", "2i", 0.3714, 0.1749, 0.5465], ["H", "2i", 0.4331, 0.1453, 0.3667], ["H", "2i", 0.4559, 0.6169, 0.0357], ["H", "2i", 0.5228, 0.0864, 0.1449], ["O", "2i", 0.1623, 0.4319, 0.15], ["O", "2i", 0.3598, 0.6854, 0.981], ["O", "2i", 0.3895, 0.6834, 0.569], ["O", "2i", 0.404, 0.4749, 0.8755], ["N", "2i", 0.1257, 0.6406, 0.7321]], "relaxed_in": "r²SCAN+rVV10", "starting_structure": "a measured one from the Crystallography Open Database"}, "ground_state": {"method": "r²SCAN+rVV10", "program": "dft", "energy_above_hull_meV_per_atom": 193, "band_gap_eV": 0.96, "magnetic_order": "none"}, "notes_on_the_results": {"notes": ["Spin–orbit coupling doesn't change the gap in r²SCAN on this structure, and so is taken not to change HSE06's.", "The remaining notes are on the crystal's structure and ground state.", "Its volume ends 6% smaller than in the measured structure from which it began. The calculation leaves out thermal and zero-point expansion."]}, "run_times": {"this_property": ["HSE06 single point with band energies (64 atoms, 18 k-points, bands at 6 k-points): 54 s on 32 vCPUs (Intel Xeon).", "r²SCAN single point, 2 runs (64 atoms): 15 s (18 k-points) and 42 s (72 k-points) on 16 vCPUs (Intel Xeon).", "r²SCAN single point with band energies, 2 runs (64 atoms, 48 k-points): 30 s (bands at 37 k-points) and 59 s (bands at 128 k-points) on 16 vCPUs (Intel Xeon).", "r²SCAN+SOC single point with band energies (64 atoms, 30 k-points, with a search for the band edges over many further k-points): 59 s on 16 vCPUs (Intel Xeon).", "Together these used 83 vCPU-minutes.", "Of these, the runs added for a study of the band edges with spin–orbit coupling (methods run: r²SCAN, r²SCAN+SOC) used 55 vCPU-minutes.", "A calculation may also rest on runs that weren't added for it."]}}